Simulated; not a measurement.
{"material": "amorphous SiO₂/largely crystalline HfO₂ with an oxide layer of 75% Ge and 25% Pm", "family": "dipole layers between amorphous silica and largely crystalline hafnia", "design": {"dopant": "Ge", "codopant": "Pm", "share": 25}, "added_cations_1e14_per_cm2": {"Ge": 5.44, "Pm": 1.81}, "method": "Learned potentials made this structure. NEP89 quenched the two films, and PET-MAD relaxed them, and then, with every mass set to 25 u, melted the middle of the stack at 5000 K, held it at 3200 K for 4.5 ps, cooled it to 1400 K in 9 ps and then to 100 K, and relaxed it. r²SCAN in our DFT code at 500 eV (PAW, Γ point, dipole correction) then relaxed it for up to 12 steps, towards 0.12 eV/Å. Atoms tagged 0 stayed where the potentials put them, and those tagged 2 moved as one body. The undoped stacks' and crystalline oxides' values were calculated beforehand in our DFT code, with the same PAW files. A threshold shift is the vacuum step of a blank, which is the same stack with a layer of HfO₂, less this stack's. The learned potential is poor for open 4f shells, so it melted La in place of Pm, and only the DFT relaxation tells the two apart. There Pm is trivalent, with its 4f electrons held in the core, so their levels are left out of the gap.", "check_against_measurements": "This method missed its check: for six elements, differences between mean shifts were 0.32 V off, where 0.25 was allowed and predicting no change gives 0.44. That supports a large change's direction, and not its size. The other quantities are unchecked. No measured shift was compared for Ge. No measured shift was compared for Pm.", "limits": "There is no silicon channel, gate metal or fixed charge, and the layer was put at the interface by hand. The potentials have no explicit long-range electrostatics. PET-MAD's energies favour large dipoles more than r²SCAN's do, so it probably exaggerates differences between layers. The slab's free faces can set its gap. The melt's height is fixed by an assumed volume for each oxide, which the added thickness mostly repeats.", "note": "This is one small glass. Its step scatters from glass to glass by 0.6 to 1.2 V, depending on the layer, so only the mean of many is a prediction. A state's shares are as our DFT code divides it among the atoms, and another division would give other shares.", "caution": "Some of these results are doubtful; see the notes after them.", "zero_of_the_shifts": "The blank only adds HfO₂ to HfO₂, which should shift nothing, yet its vacuum step lies 0.26 ± 0.05 V from that of the stack with no layer, for an unknown cause. So the zero of these shifts is unsure by about that much, and those from the blank were mostly more negative than the measured ones. This layer's mean shift is negative from the blank and positive from the stack with no layer, so the calculation doesn't show which way it moves a threshold.", "threshold_shift_of_all_cells_V": {"mean": -0.128, "standard_error": 0.075, "cells": 126, "mean_from_the_stack_with_no_layer": 0.147}, "r2SCAN": {"vacuum_step_hafnia_less_silica_eV": -1.341, "slab_gap_eV": 4.099, "highest_filled_state_shares": {"O": 0.95, "Si": 0.0, "Hf": 0.05, "Pm": 0.0, "Ge": 0.0}, "lowest_empty_state_shares": {"O": 0.54, "Si": 0.0, "Hf": 0.23, "Pm": 0.12, "Ge": 0.1}, "threshold_shift_V": 0.251, "largest_force_left_eV_per_angstrom": 0.095, "dopants": {"Ge": {"effective_coordination_number": 3.96, "oxygen_bond_angstrom": 1.749, "share_of_its_oxygens_on_Si": 0.26, "share_of_its_oxygens_on_Hf": 0.57}, "Pm": {"effective_coordination_number": 4.59, "oxygen_bond_angstrom": 2.35, "share_of_its_oxygens_on_Si": 0.11, "share_of_its_oxygens_on_Hf": 0.56}}, "Si_O_Si_bridges": 44, "oxygens_on_one_Si": 8, "O_O_bonds": 0}, "structure_from_the_learned_potentials": {"cell_angstrom": [10.5, 10.5, 29.0], "elements": "O O O Si O O Si Si O O O O O O Si O O Si Si O O O Si O O Si Si Si Si O O O Si Si O O O O O O O O O Si O Si O O O O O O Si Si Si O Si O Si O Si O O Si O Si Si O O O O O O O Hf Hf O O O Hf O O O Hf O Hf Hf O O O O Hf O Hf O O Hf O Hf O Hf O O Hf O Hf O O O O O O Hf O O O O Hf Hf Hf O O O O O Hf O Hf O O O Hf Hf Hf O O Hf O Hf O O O O O O Pm O O Ge O Ge Pm O Ge Ge O O O Ge O O O O O O O Ge", "tags": "01010100010011000111100111110000001010000111001100110011100000001111001121211112211112222111111121111222212212222111221122211112121121122122112111111111111111111111111", "positions_angstrom": [[1.491, 1.993, 8.626], [2.215, 4.128, 10.196], [9.067, 2.102, 5.121], [3.193, 9.845, 13.455], [9.126, 8.83, 7.278], [3.216, 5.159, 12.573], [10.117, 4.784, 8.002], [3.852, 3.66, 6.29], [1.049, 8.034, 7.345], [5.93, 8.474, 9.092], [8.272, 7.332, 5.278], [5.706, 0.946, 7.848], [7.476, 2.374, 9.214], [0.34, 10.143, 8.752], [5.2, 6.271, 6.904], [8.322, 10.027, 5.083], [3.523, 3.583, 7.85], [0.655, 0.969, 9.571], [2.127, 4.216, 11.839], [0.646, 4.619, 12.32], [0.768, 10.283, 19.945], [2.605, 4.09, 5.377], [10.39, 8.672, 8.281], [1.597, 0.649, 10.869], [8.606, 5.369, 13.013], [8.792, 2.956, 9.988], [6.782, 8.988, 10.374], [10.189, 5.743, 13.027], [1.323, 4.971, 5.752], [8.034, 4.657, 5.474], [4.728, 7.453, 5.898], [4.507, 6.543, 8.352], [7.152, 0.854, 8.599], [3.943, 8.838, 6.194], [3.632, 8.076, 10.313], [4.949, 4.838, 6.2], [9.62, 4.359, 9.517], [9.481, 3.463, 7.298], [6.614, 1.457, 5.402], [8.233, 0.871, 7.38], [0.058, 4.29, 5.012], [7.426, 10.352, 9.808], [2.417, 2.683, 12.4], [4.372, 8.041, 8.892], [1.112, 4.947, 7.38], [1.286, 8.006, 5.732], [9.847, 1.736, 10.04], [3.667, 2.043, 10.121], [4.82, 10.1, 5.767], [6.773, 6.34, 7.165], [0.234, 6.024, 14.517], [10.166, 7.801, 9.609], [9.26, 3.594, 5.681], [5.319, 1.043, 6.257], [2.729, 2.978, 9.12], [3.412, 8.386, 12.83], [2.894, 1.442, 11.42], [9.29, 6.03, 7.363], [9.034, 8.709, 5.654], [0.013, 8.662, 5.004], [8.076, 6.075, 6.281], [2.578, 8.879, 5.344], [1.52, 6.485, 5.255], [8.101, 0.973, 5.757], [5.68, 9.216, 11.544], [4.501, 8.091, 11.69], [9.588, 8.093, 11.096], [2.544, 6.523, 20.317], [3.565, 8.89, 7.773], [4.25, 2.17, 5.861], [3.718, 0.486, 12.409], [9.988, 1.234, 13.4], [6.858, 5.359, 23.289], [6.1, 7.12, 19.766], [4.146, 5.596, 23.389], [6.6, 8.79, 18.448], [7.59, 0.746, 15.816], [8.102, 10.294, 18.502], [8.288, 5.787, 15.779], [4.262, 1.693, 23.429], [8.169, 0.244, 23.431], [2.313, 10.35, 16.915], [6.597, 5.344, 17.826], [7.818, 5.75, 19.342], [6.444, 2.214, 17.918], [6.927, 7.286, 22.603], [1.363, 3.552, 21.82], [5.224, 7.309, 23.822], [10.443, 3.476, 23.408], [8.31, 7.704, 18.887], [1.923, 2.414, 17.393], [3.739, 9.09, 16.571], [5.174, 7.584, 17.365], [6.517, 6.44, 16.19], [8.189, 1.3, 21.042], [1.627, 10.15, 13.768], [9.52, 9.066, 23.224], [3.741, 8.779, 18.832], [9.107, 1.963, 14.97], [9.535, 5.133, 18.426], [0.908, 0.759, 18.078], [7.986, 8.044, 23.996], [8.273, 6.169, 21.458], [9.136, 5.096, 22.983], [5.653, 1.942, 21.996], [8.04, 1.814, 19.122], [2.676, 2.102, 22.347], [4.856, 5.383, 21.574], [5.839, 10.437, 19.84], [2.291, 5.008, 22.826], [2.94, 10.485, 23.588], [8.445, 8.999, 21.514], [6.348, 3.864, 21.841], [0.215, 7.245, 20.123], [3.346, 9.621, 21.276], [3.143, 1.104, 19.438], [10.219, 6.756, 23.469], [4.135, 8.922, 23.058], [9.012, 9.613, 16.418], [9.77, 8.884, 19.722], [4.593, 3.643, 23.903], [5.454, 0.003, 23.549], [7.981, 3.283, 22.887], [7.263, 3.804, 20.086], [1.192, 5.868, 17.274], [0.892, 5.491, 19.289], [10.342, 3.394, 15.498], [9.347, 1.788, 22.766], [9.546, 9.167, 14.547], [0.168, 0.338, 23.376], [1.92, 3.889, 19.87], [10.048, 5.191, 16.185], [6.79, 0.103, 21.923], [4.221, 6.811, 19.262], [10.389, 9.202, 17.789], [2.839, 7.336, 23.284], [1.649, 0.206, 21.855], [2.941, 7.401, 15.858], [1.255, 6.813, 22.077], [5.76, 8.757, 21.656], [0.32, 1.856, 21.376], [0.062, 5.085, 21.341], [0.797, 8.782, 22.192], [5.444, 10.166, 17.205], [5.297, 5.864, 14.697], [3.88, 3.03, 18.273], [2.818, 4.325, 15.486], [10.031, 9.543, 11.689], [4.88, 5.435, 13.058], [7.97, 8.05, 10.932], [2.758, 5.778, 16.37], [2.292, 2.088, 15.209], [3.662, 5.425, 17.918], [7.586, 3.968, 12.817], [4.085, 10.217, 19.792], [5.887, 4.153, 12.452], [10.255, 0.782, 16.246], [9.816, 2.042, 18.538], [10.41, 10.04, 13.316], [5.308, 6.746, 11.992], [7.414, 8.335, 16.528], [4.585, 2.059, 16.04], [7.617, 3.056, 14.281], [10.264, 7.056, 12.098], [8.332, 3.152, 11.508], [4.035, 9.994, 14.8], [6.016, 1.201, 16.537]]}, "structure_after_r2SCAN": {"cell_angstrom": [10.5, 10.5, 29.0], "elements": "O O O Si O O Si Si O O O O O O Si O O Si Si O O O Si O O Si Si Si Si O O O Si Si O O O O O O O O O Si O Si O O O O O O Si Si Si O Si O Si O Si O O Si O Si Si O O O O O O O Hf Hf O O O Hf O O O Hf O Hf Hf O O O O Hf O Hf O O Hf O Hf O Hf O O Hf O Hf O O O O O O Hf O O O O Hf Hf Hf O O O O O Hf O Hf O O O Hf Hf Hf O O Hf O Hf O O O O O O Pm O O Ge O Ge Pm O Ge Ge O O O Ge O O O O O O O Ge", "tags": "01010100010011000111100111110000001010000111001100110011100000001111001121211112211112222111111121111222212212222111221122211112121121122122112111111111111111111111111", "positions_angstrom": [[1.491, 1.993, 8.626], [2.126, 4.159, 10.146], [9.067, 2.102, 5.121], [2.971, 9.895, 13.486], [9.126, 8.83, 7.278], [3.092, 5.212, 12.474], [10.117, 4.784, 8.002], [3.852, 3.66, 6.29], [1.049, 8.034, 7.345], [5.892, 8.484, 9.114], [8.272, 7.332, 5.278], [5.706, 0.946, 7.848], [7.467, 2.383, 9.189], [0.339, 10.152, 8.726], [5.2, 6.271, 6.904], [8.322, 10.027, 5.083], [3.523, 3.583, 7.85], [0.639, 0.972, 9.558], [1.987, 4.265, 11.784], [0.514, 4.709, 12.24], [0.375, 10.154, 19.935], [2.605, 4.09, 5.377], [10.39, 8.672, 8.281], [1.565, 0.635, 10.86], [8.476, 5.424, 12.913], [8.775, 2.964, 9.975], [6.703, 9.028, 10.404], [10.056, 5.789, 13.007], [1.323, 4.971, 5.752], [8.034, 4.657, 5.474], [4.728, 7.453, 5.898], [4.507, 6.543, 8.352], [7.152, 0.854, 8.599], [3.943, 8.838, 6.194], [3.562, 8.077, 10.286], [4.949, 4.838, 6.2], [9.605, 4.366, 9.51], [9.481, 3.463, 7.298], [6.614, 1.457, 5.402], [8.233, 0.871, 7.38], [0.058, 4.29, 5.012], [7.394, 10.363, 9.821], [2.22, 2.739, 12.378], [4.347, 8.036, 8.895], [1.112, 4.947, 7.38], [1.286, 8.006, 5.732], [9.832, 1.745, 10.028], [3.614, 2.093, 10.185], [4.82, 10.1, 5.767], [6.773, 6.34, 7.165], [0.045, 5.963, 14.53], [10.101, 7.86, 9.639], [9.26, 3.594, 5.681], [5.319, 1.043, 6.257], [2.708, 2.996, 9.123], [3.187, 8.494, 12.74], [2.793, 1.498, 11.463], [9.29, 6.03, 7.363], [9.034, 8.709, 5.654], [0.013, 8.662, 5.004], [8.076, 6.075, 6.281], [2.578, 8.879, 5.344], [1.52, 6.485, 5.255], [8.101, 0.973, 5.757], [5.555, 9.31, 11.526], [4.367, 8.188, 11.693], [9.496, 8.162, 11.121], [2.146, 6.392, 20.29], [3.565, 8.89, 7.773], [4.25, 2.17, 5.861], [3.567, 0.589, 12.54], [9.761, 1.292, 13.498], [6.454, 5.221, 23.294], [5.697, 6.926, 19.779], [3.742, 5.458, 23.394], [6.188, 8.683, 18.455], [7.145, 0.79, 15.841], [7.659, 10.208, 18.462], [8.024, 5.891, 15.685], [3.858, 1.555, 23.433], [7.766, 0.106, 23.436], [1.888, 10.212, 16.938], [6.35, 5.249, 17.739], [7.443, 5.629, 19.33], [5.892, 2.117, 17.996], [6.523, 7.148, 22.608], [0.96, 3.414, 21.825], [4.82, 7.171, 23.827], [10.039, 3.338, 23.413], [7.888, 7.606, 18.909], [1.477, 2.303, 17.404], [3.34, 8.985, 16.59], [4.817, 7.457, 17.364], [6.212, 6.385, 16.158], [7.779, 1.172, 21.041], [1.403, 10.238, 13.802], [9.116, 8.929, 23.229], [3.407, 8.66, 18.845], [8.717, 1.961, 15.005], [9.174, 5.073, 18.392], [0.471, 0.658, 18.074], [7.582, 7.906, 24.0], [7.869, 6.031, 21.463], [8.732, 4.958, 22.988], [5.249, 1.805, 22.0], [7.566, 1.693, 19.135], [2.272, 1.965, 22.352], [4.452, 5.245, 21.579], [5.461, 10.316, 19.868], [1.888, 4.871, 22.831], [2.536, 10.347, 23.593], [8.041, 8.862, 21.519], [5.944, 3.727, 21.846], [-0.192, 7.12, 20.12], [2.947, 9.498, 21.277], [2.802, 1.013, 19.466], [9.815, 6.618, 23.474], [3.731, 8.785, 23.063], [8.584, 9.589, 16.411], [9.371, 8.757, 19.728], [4.189, 3.506, 23.908], [5.05, -0.134, 23.554], [7.577, 3.145, 22.892], [6.841, 3.696, 20.082], [0.891, 5.756, 17.31], [0.507, 5.359, 19.302], [9.954, 3.363, 15.574], [8.943, 1.65, 22.77], [9.227, 9.217, 14.528], [-0.236, 0.2, 23.381], [1.562, 3.756, 19.875], [9.725, 5.196, 16.179], [6.386, -0.035, 21.928], [3.839, 6.668, 19.241], [9.927, 9.113, 17.78], [2.435, 7.198, 23.289], [1.245, 0.069, 21.86], [2.601, 7.274, 15.877], [0.851, 6.676, 22.082], [5.356, 8.619, 21.66], [-0.084, 1.716, 21.381], [-0.336, 4.948, 21.33], [0.393, 8.645, 22.196], [5.032, 10.068, 17.231], [5.033, 5.752, 14.664], [3.411, 2.883, 18.271], [2.419, 4.223, 15.435], [9.891, 9.63, 11.705], [4.741, 5.461, 12.981], [7.876, 8.084, 10.978], [2.434, 5.64, 16.367], [1.826, 2.069, 15.246], [3.377, 5.237, 17.889], [7.46, 4.026, 12.712], [3.707, 10.105, 19.811], [5.789, 4.269, 12.267], [9.842, 0.746, 16.272], [9.345, 1.92, 18.575], [10.171, 10.098, 13.362], [5.199, 6.884, 12.091], [7.023, 8.299, 16.525], [4.074, 1.955, 16.094], [7.372, 3.13, 14.18], [10.173, 7.161, 12.162], [8.276, 3.152, 11.484], [3.773, 9.881, 14.857], [5.536, 1.127, 16.575]]}, "notes_on_the_results": {"known_limit": "Where our DFT code holds a lanthanide's 4f shell in the core, it uses pslibrary's PAW files with an added f projector. That projector was set by agreement with VASP, so a repeat in VASP isn't wholly independent. "}, "run_times": ["melt and quench of 2 cells with the learned potential PET-MAD, 64 runs (167 atoms): 2,065 to 4,726 s each on 4 vCPUs (AMD EPYC, Intel Xeon).", "r²SCAN relaxation in our DFT code, 127 runs (167 atoms): 105 to 1,175 s each on 16 vCPUs (AMD EPYC, Intel Xeon).", "HSE06 single point in our DFT code, 4 runs (167 atoms): 451 to 855 s each on 16 vCPUs (AMD EPYC)."]}